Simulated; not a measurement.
{"formula": "Cu2MnTeO6", "space_group": "R3", "property": "band gap", "method": {"name": "HSE06, without phonons or spin–orbit coupling", "program": "dft", "known_error": "In our tests on 44 magnetic insulators of 3d metals, HSE06 missed the measured gap, mostly an edge of absorption, by 0.7 eV on average, and was usually too wide."}, "notes": ["HSE06 can hold up moments and open a false gap in a compound that is really a metal, as many with one d electron or a mixed valence are.", "HSE06 with spin–orbit coupling isn't set up here for magnets.", "Spin–orbit coupling, which is left out, may change this gap.", "Coordinates of k are in the reciprocal axes of the conventional cell.", "The remaining notes are on the crystal's structure and ground state.", "r²SCAN binds monovalent Cu in oxides too weakly against divalent Cu and the metal, by about 0.1 eV for each Cu atom in our test against measurement. So it makes Cu₂O unstable against CuO and Cu, though the real one is stable.", "r²SCAN+U can choose the wrong magnetic order, or give one to a crystal that really has none."], "caution": "The crystal's structure or ground state is in some doubt; see the notes after the results.", "values": {"band_gap_eV": 0.07, "gap_type": "direct", "valence_top_at": "zone-boundary point k = (0.5, 0, 0.5)", "conduction_bottom_at": "zone-boundary point k = (0.5, 0, 0.5)", "least_direct_gap_eV": 0.07, "band_gap_with_spin_orbit_eV": null, "sizes_of_the_largest_moments_within_atomic_spheres_μB": {"Mn": 4.17, "Cu": 0.8, "O": 0.11}}, "structure": {"cell": {"a": 5.177, "c": 14.153}, "sites": [["Cu", "3a", 0, 0, 0], ["Cu", "3a", 0, 0, 0.4853], ["Mn", "3a", 0, 0, 0.2038], ["Te", "3a", 0, 0, 0.6884], ["O", "9b", 0.0146, 0.7141, 0.6005], ["O", "9b", 0.0278, 0.3343, 0.7577]], "relaxed_in": "r²SCAN+U (U = 1.7 eV on Mn)", "starting_structure": "a calculated one from the Alexandria database"}, "ground_state": {"method": "r²SCAN+U", "program": "dft", "energy_above_hull_meV_per_atom": 69, "band_gap_eV": 0.0, "band_gap_with_spin_orbit_eV": 0.0, "magnetic_order": "ferrimagnetic"}, "notes_on_the_results": {"notes": ["Both edges belong to the majority spin.", "The remaining notes are on the crystal's structure and ground state.", "The Cu ions lie on a symmetry axis and, by a rough count from the net moment, may have their d level partly filled, and no run started from a Jahn–Teller distortion that alternates from ion to ion. So r²SCAN+U could have missed a gap that needs such a distortion, or an order of the orbitals or charges.", "The crystal comes out as a metal with its U, which suits insulators: a U favours moments, and an order of charges or orbitals that would open a gap can be missed."]}, "run_times": {"this_property": ["HSE06 single point with band energies, 4 runs (10 atoms, 196 k-points, spin-polarised): from 7.8 min (bands at 9 k-points) to 11 min (bands at 7 k-points) on 16 vCPUs (AMD EPYC), summing to 38 min.", "PBEsol+U single point, 6 runs (10 atoms, 25 k-points, spin-polarised): 6 to 15 s each on 4 vCPUs (AMD EPYC), summing to 67 s.", "PBEsol+U search for the lowest filling of the orbitals (10 atoms, 25 k-points, spin-polarised, light settings): 5 s on 4 vCPUs (AMD EPYC).", "Together these used 10 vCPU-hours."]}}